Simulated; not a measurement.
{"formula": "MnSbS2Cl", "space_group": "C2/m", "property": "effective masses", "method": {"name": "r²SCAN without spin–orbit coupling or phonons, as the bare bands' conductivity masses, averaged over each edge's carriers at 300 K", "program": "The DFT code and BoltzTraP2 26.3.1", "known_error": "We have no test on magnets, whose masses depend strongly on the functional."}, "notes": ["The layers lie in the bc plane.", "By the lengths of its bonds it only just counts as layered, so the mass within its layers needn't be that of separate sheets.", "A carrier's mass is the harmonic mean over directions.", "The distance to the next band is the least at one k-point, among the states within 0.1 eV of the edge.", "The masses are averaged over magnetic domains.", "Spin–orbit coupling on its heavy atoms can change the masses markedly.", "The moments are held in their order, which a real crystal may have lost at 300 K. Another order, even of nearly the same energy, can halve or double a heavy mass.", "The remaining notes are on the crystal's structure and ground state.", "r²SCAN can choose the wrong magnetic order, or give one to a crystal that really has none."], "caution": "The crystal's structure or ground state is in some doubt; see the notes after the results.", "values": {"electron_mass_mₑ": 0.53, "electron_masses_by_direction_mₑ": {"along b": 0.22, "at 24° from the normal to the ab plane": 1.1, "at 13° from [10−1]": 5.4}, "electron_mass_within_layers_mₑ": 0.37, "electron_density_of_states_mass_mₑ": 1.0, "effective_density_of_conduction_states_at_300_K_per_cm3": 2.6e+19, "distance_to_the_next_conduction_band_of_its_spin_eV": 0.29, "hole_mass_mₑ": 0.84, "hole_masses_by_direction_mₑ": {"normal to the bc plane": 0.52, "along b": 0.68, "along c": 6.0}, "hole_mass_within_layers_mₑ": 1.2, "hole_density_of_states_mass_mₑ": 2.2, "effective_density_of_valence_states_at_300_K_per_cm3": 8.3e+19, "distance_to_the_next_valence_band_of_its_spin_eV": 0.17}, "structure": {"cell": {"a": 12.522, "b": 3.794, "c": 9.491, "beta": 90.35}, "sites": [["Mn", "2a", 0, 0, 0], ["Mn", "2c", 0, 0, 0.5], ["Sb", "4i", 0.2888, 0, 0.1945], ["S", "4i", 0.0746, 0, 0.7552], ["S", "4i", 0.3613, 0, 0.9511], ["Cl", "4i", 0.3743, 0, 0.5637]], "relaxed_in": "r²SCAN", "starting_structure": "a calculated one from the Open Quantum Materials Database"}, "ground_state": {"method": "r²SCAN", "program": "dft", "energy_above_hull_meV_per_atom": 0, "magnetic_order": "antiferromagnetic"}, "notes_on_the_results": {"notes": ["The magnetic cell is twice as large as the crystal's primitive cell. That folds the bands, so the next band can be the same one, brought from another wavevector.", "The remaining notes are on the crystal's structure and ground state.", "Without a U, the gap in r²SCAN of a compound with moments on an open d shell can be several times too narrow."]}, "run_times": {"this_property": ["r²SCAN single point with band energies, 7 runs (20 atoms, 96 k-points, spin-polarised): from 20 s (bands at 14 k-points) to 2.6 min (bands at 281 k-points) on 16 vCPUs, summing to 9.0 min.", "BoltzTraP2, band interpolation and Boltzmann transport (20 atoms, 8 bands, 592 irreducible k-points): 40 s on 4 vCPUs (Intel Xeon).", "Together these used 2.4 vCPU-hours."]}}